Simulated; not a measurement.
{"material": "amorphous Mg₀.₆Ga₀.₄O₁.₂ on monolayer WSe₂", "family": "amorphous insulators on monolayer channels", "design": {"channel": "WSe2", "host": "Mg", "guest": "Ga", "share": 0.4, "nitrogen": 0}, "what": "one cell of amorphous Mg₀.₆Ga₀.₄O₁.₂", "formula": "Ga24Mg36O72", "method": "Quenched from the melt with the learned potential PET-MAD, which also gave the vibrations, and relaxed with its cell in r²SCAN (our DFT code). The gap with vibrations is from one snapshot, so its difference from the gap at rest is noisy. A gap is at Γ. It passes over one filled level for every 20 anions, and up to as many empty ones that are spread over fewer than ten atoms. The optical permittivity is from r²SCAN in VASP.", "check_against_measurements": {"summary": "This method failed its check, against 20 barriers for holes by photoemission on MoS₂ and WS₂ of one or more layers. A change of insulator was 1.31 eV off (root mean square), where 0.5 was allowed and predicting no change gives 1.28. The values were 1.0 eV off, and the worst, one each of TiO₂ and ZnO, 2.5 eV. Three changes of channel on silica were 0.95 eV off, against 0.57. Six conduction edges by internal photoemission were from 0.4 eV too low to 1.4 eV too high. These figures are from before hydrogen was tethered to the anions in the melt. The channel's gap, which the barrier for electrons subtracts, is unchecked, as are the density, the permittivity and the bonds.", "properties": {}}, "caveats": ["By our own rule, a cell is partly crystallised if its cations' strongest Bragg peak is over half a perfect crystal's. Glassy ones have 0.15 to 0.4 of it, and some lie between.", "The hybrid's gaps of these glasses can miss those of real films by about 2 eV either way. Silica's is 9.9 eV against a measured 8.9 (Afanas'ev and Stesmans, 2000)."], "quench_ps": 14.7, "partly_crystallised": false, "density_g_cm3": 3.904, "optical_permittivity_zz": 3.1, "gap_ev": {"r2scan": 3.043, "hse06": 4.113, "dielectric_dependent_pbe0": 5.553, "dielectric_dependent_pbe0_with_vibrations": 5.196}, "cations": {"Ga": {"anions_around": 4.333, "median_bond_angstrom": 1.873}, "Mg": {"anions_around": 4.806, "median_bond_angstrom": 2.031}}, "largest_force_left_ev_angstrom": 0.023, "structure_from_learned_potential": {"lattice_angstrom": [[11.633, 0.0, 0.0], [0.0, 11.633, 0.0], [0.0, 0.0, 11.633]], "sites_fractional": [["Mg", 0.4762, 0.8682, 0.4565], ["O", 0.4045, 0.6592, 0.0741], ["Ga", 0.4123, 0.0305, 0.9377], ["O", 0.5639, 0.2867, 0.194], ["O", 0.9351, 0.3317, 0.8033], ["O", 0.8423, 0.5451, 0.8337], ["Mg", 0.2461, 0.4587, 0.7524], ["O", 0.2946, 0.383, 0.4061], ["O", 0.2511, 0.8627, 0.1607], ["Ga", 0.8131, 0.0103, 0.5396], ["Mg", 0.348, 0.3118, 0.8961], ["O", 0.5765, 0.4758, 0.05], ["Ga", 0.403, 0.194, 0.6961], ["Mg", 0.9294, 0.8701, 0.3714], ["Mg", 0.4238, 0.721, 0.6745], ["Ga", 0.2618, 0.9013, 0.7282], ["Ga", 0.0744, 0.2791, 0.7327], ["O", 0.2999, 0.1657, 0.5762], ["O", 0.7114, 0.4022, 0.3403], ["Mg", 0.9497, 0.187, 0.4363], ["O", 0.7588, 0.3826, 0.9852], ["Ga", 0.4161, 0.4931, 0.0675], ["Ga", 0.7498, 0.5108, 0.7055], ["Ga", 0.3607, 0.6793, 0.9149], ["Ga", 0.697, 0.8004, 0.606], ["O", 0.6223, 0.5029, 0.801], ["O", 0.8409, 0.8259, 0.5244], ["Mg", 0.6114, 0.1664, 0.8528], ["O", 0.5599, 0.998, 0.883], ["O", 0.3094, 0.3683, 0.0592], ["O", 0.6472, 0.0624, 0.255], ["Ga", 0.4745, 0.4832, 0.7614], ["O", 0.9122, 0.5633, 0.2398], ["O", 0.4589, 0.0578, 0.0883], ["Mg", 0.9775, 0.8496, 0.6572], ["O", 0.7634, 0.6292, 0.4285], ["O", 0.7673, 0.164, 0.507], ["O", 0.7349, 0.3938, 0.6042], ["O", 0.5496, 0.1415, 0.6858], ["Mg", 0.5952, 0.1228, 0.5176], ["Ga", 0.9818, 0.8612, 0.9595], ["Mg", 0.0141, 0.5946, 0.1107], ["Mg", 0.3952, 0.2187, 0.0995], ["O", 0.1811, 0.3306, 0.8518], ["O", 0.774, 0.1679, 0.8006], ["Mg", 0.0869, 0.6201, 0.3547], ["Mg", 0.6915, 0.2276, 0.3082], ["Mg", 0.4757, 0.0737, 0.2675], ["O", 0.3843, 0.557, 0.6576], ["O", 0.9719, 0.5263, 0.467], ["O", 0.1234, 0.307, 0.1942], ["O", 0.9679, 0.2301, 0.0241], ["O", 0.2839, 0.9446, 0.8805], ["O", 0.5032, 0.2623, 0.95], ["Mg", 0.7935, 0.7985, 0.0763], ["Ga", 0.1907, 0.1803, 0.2741], ["Mg", 0.5939, 0.6582, 0.4086], ["O", 0.2108, 0.6082, 0.4774], ["O", 0.4178, 0.4718, 0.2299], ["O", 0.54, 0.8029, 0.3218], ["O", 0.1613, 0.586, 0.2044], ["Mg", 0.1226, 0.6965, 0.7989], ["O", 0.7159, 0.686, 0.9601], ["Mg", 0.2379, 0.7062, 0.1116], ["O", 0.4724, 0.7519, 0.8354], ["Mg", 0.3547, 0.5226, 0.4908], ["Ga", 0.9698, 0.2669, 0.1711], ["Mg", 0.6666, 0.8979, 0.2661], ["O", 0.2093, 0.6986, 0.9443], ["Mg", 0.041, 0.0672, 0.6227], ["Mg", 0.6323, 0.0342, 0.0769], ["O", 0.7095, 0.1703, 0.0127], ["O", 0.9834, 0.2258, 0.6009], ["Ga", 0.7928, 0.6581, 0.2747], ["O", 0.0724, 0.7881, 0.3742], ["O", 0.83, 0.9161, 0.9574], ["O", 0.2923, 0.8841, 0.4461], ["O", 0.6454, 0.6257, 0.2287], ["O", 0.8883, 0.271, 0.299], ["O", 0.6988, 0.8535, 0.7614], ["O", 0.2394, 0.1298, 0.0347], ["O", 0.0932, 0.5378, 0.7616], ["Mg", 0.609, 0.8222, 0.9151], ["O", 0.628, 0.8607, 0.0936], ["Ga", 0.8394, 0.25, 0.928], ["Ga", 0.6316, 0.4001, 0.4778], ["Ga", 0.1847, 0.0836, 0.8894], ["Mg", 0.8201, 0.7212, 0.8242], ["O", 0.9431, 0.0192, 0.4455], ["O", 0.1625, 0.3772, 0.6223], ["O", 0.8136, 0.8168, 0.2551], ["O", 0.4652, 0.0371, 0.4333], ["O", 0.0314, 0.4685, 0.0071], ["Ga", 0.6239, 0.3073, 0.046], ["Mg", 0.2465, 0.4418, 0.2364], ["O", 0.6574, 0.96, 0.5596], ["Ga", 0.3315, 0.0199, 0.5183], ["O", 0.3983, 0.9419, 0.6495], ["O", 0.3976, 0.3468, 0.733], ["Ga", 0.888, 0.6575, 0.5273], ["O", 0.129, 0.0395, 0.2419], ["O", 0.55, 0.7494, 0.5594], ["O", 0.5556, 0.2651, 0.4382], ["Ga", 0.9844, 0.4749, 0.8604], ["Mg", 0.5316, 0.7349, 0.1649], ["O", 0.3456, 0.1449, 0.8372], ["O", 0.124, 0.1982, 0.4161], ["Ga", 0.6977, 0.5288, 0.9491], ["O", 0.1373, 0.9291, 0.6294], ["O", 0.961, 0.7455, 0.0625], ["Mg", 0.5944, 0.4672, 0.2289], ["O", 0.0804, 0.9806, 0.9799], ["O", 0.8956, 0.995, 0.6769], ["Mg", 0.8704, 0.447, 0.3568], ["Mg", 0.0923, 0.5382, 0.5852], ["Mg", 0.1369, 0.3357, 0.0158], ["Mg", 0.8238, 0.2481, 0.6544], ["Mg", 0.8037, 0.9957, 0.8144], ["O", 0.348, 0.1918, 0.262], ["Mg", 0.1741, 0.7701, 0.529], ["O", 0.2555, 0.7474, 0.7002], ["Ga", 0.183, 0.9893, 0.1006], ["O", 0.5221, 0.5109, 0.4508], ["O", 0.1004, 0.125, 0.769], ["Mg", 0.437, 0.3249, 0.331], ["Ga", 0.2146, 0.2898, 0.5038], ["O", 0.7784, 0.6586, 0.6559], ["O", 0.0256, 0.701, 0.6016], ["O", 0.3777, 0.5137, 0.8895], ["Mg", 0.1878, 0.8903, 0.3134], ["O", 0.9802, 0.7893, 0.8162], ["Mg", 0.559, 0.9676, 0.7107]]}, "structure_after_r2scan": {"lattice_angstrom": [[11.388, -0.161, -0.225], [-0.161, 11.82, 0.027], [-0.225, 0.027, 11.698]], "sites_fractional": [["Mg", 0.4802, 0.8727, 0.4548], ["O", 0.4017, 0.6535, 0.0736], ["Ga", 0.4144, 0.031, 0.9356], ["O", 0.5673, 0.2851, 0.1912], ["O", 0.932, 0.3347, 0.7999], ["O", 0.8477, 0.5487, 0.8384], ["Mg", 0.2455, 0.4585, 0.7561], ["O", 0.2927, 0.3827, 0.4072], ["O", 0.2491, 0.8616, 0.1598], ["Ga", 0.8087, 0.0131, 0.5385], ["Mg", 0.3479, 0.304, 0.8936], ["O", 0.5792, 0.4721, 0.0494], ["Ga", 0.4026, 0.1923, 0.6964], ["Mg", 0.9277, 0.8718, 0.3783], ["Mg", 0.4249, 0.7155, 0.6756], ["Ga", 0.2665, 0.9004, 0.7278], ["Ga", 0.0727, 0.2797, 0.7326], ["O", 0.2966, 0.1639, 0.5735], ["O", 0.7104, 0.4051, 0.3443], ["Mg", 0.9442, 0.1874, 0.4348], ["O", 0.764, 0.3831, 0.9851], ["Ga", 0.4154, 0.4898, 0.0656], ["Ga", 0.7529, 0.511, 0.709], ["Ga", 0.3603, 0.6749, 0.9138], ["Ga", 0.6954, 0.8013, 0.607], ["O", 0.6254, 0.5004, 0.8021], ["O", 0.84, 0.8264, 0.5284], ["Mg", 0.6146, 0.1644, 0.8545], ["O", 0.5626, 0.9985, 0.8833], ["O", 0.3149, 0.3612, 0.0515], ["O", 0.6488, 0.062, 0.2573], ["Ga", 0.4739, 0.4797, 0.7634], ["O", 0.9101, 0.5665, 0.2415], ["O", 0.4593, 0.0573, 0.0876], ["Mg", 0.9769, 0.8523, 0.6559], ["O", 0.7599, 0.6362, 0.429], ["O", 0.7651, 0.1655, 0.5043], ["O", 0.7365, 0.3953, 0.6084], ["O", 0.5519, 0.1431, 0.686], ["Mg", 0.591, 0.1268, 0.5186], ["Ga", 0.9856, 0.8538, 0.9588], ["Mg", 0.0096, 0.5898, 0.1097], ["Mg", 0.3989, 0.2183, 0.0996], ["O", 0.179, 0.3328, 0.8515], ["O", 0.7778, 0.1638, 0.8017], ["Mg", 0.0825, 0.6243, 0.3515], ["Mg", 0.6912, 0.2294, 0.3122], ["Mg", 0.4743, 0.0722, 0.2661], ["O", 0.3804, 0.5544, 0.6611], ["O", 0.9666, 0.5302, 0.4697], ["O", 0.1269, 0.309, 0.1958], ["O", 0.9731, 0.2311, 0.0243], ["O", 0.2828, 0.9424, 0.88], ["O", 0.5066, 0.2568, 0.9475], ["Mg", 0.7969, 0.7972, 0.0788], ["Ga", 0.19, 0.181, 0.2759], ["Mg", 0.5877, 0.6591, 0.4083], ["O", 0.2107, 0.6092, 0.4755], ["O", 0.4183, 0.4671, 0.2288], ["O", 0.5394, 0.8046, 0.3211], ["O", 0.1606, 0.5893, 0.2055], ["Mg", 0.1187, 0.6964, 0.787], ["O", 0.7163, 0.684, 0.9614], ["Mg", 0.2337, 0.7074, 0.1054], ["O", 0.4727, 0.7502, 0.8371], ["Mg", 0.353, 0.5205, 0.4954], ["Ga", 0.9684, 0.2735, 0.1687], ["Mg", 0.6684, 0.8992, 0.2649], ["O", 0.2067, 0.6976, 0.9367], ["Mg", 0.0428, 0.0699, 0.6234], ["Mg", 0.6346, 0.0363, 0.079], ["O", 0.7154, 0.1719, 0.0149], ["O", 0.9828, 0.2254, 0.5994], ["Ga", 0.7914, 0.66, 0.278], ["O", 0.0686, 0.7881, 0.377], ["O", 0.8306, 0.9074, 0.955], ["O", 0.2918, 0.8829, 0.4477], ["O", 0.6401, 0.6254, 0.2286], ["O", 0.8862, 0.2758, 0.2942], ["O", 0.6971, 0.8544, 0.7597], ["O", 0.2406, 0.1294, 0.032], ["O", 0.0933, 0.5364, 0.7586], ["Mg", 0.6134, 0.8251, 0.9153], ["O", 0.6293, 0.8617, 0.0933], ["Ga", 0.842, 0.2518, 0.9267], ["Ga", 0.6317, 0.4032, 0.4798], ["Ga", 0.1817, 0.0763, 0.8886], ["Mg", 0.8179, 0.7208, 0.8257], ["O", 0.937, 0.0217, 0.4444], ["O", 0.1632, 0.3784, 0.6204], ["O", 0.8155, 0.816, 0.2554], ["O", 0.4613, 0.0395, 0.4309], ["O", 0.0356, 0.4654, 0.0094], ["Ga", 0.6288, 0.3062, 0.0461], ["Mg", 0.2438, 0.4488, 0.2437], ["O", 0.6519, 0.9599, 0.5569], ["Ga", 0.3293, 0.0194, 0.518], ["O", 0.3991, 0.9511, 0.6516], ["O", 0.3975, 0.3431, 0.7338], ["Ga", 0.8859, 0.6581, 0.5321], ["O", 0.1349, 0.0374, 0.2431], ["O", 0.5446, 0.7491, 0.5577], ["O", 0.5543, 0.2677, 0.4392], ["Ga", 0.9893, 0.4741, 0.8609], ["Mg", 0.5299, 0.7359, 0.1639], ["O", 0.3435, 0.1412, 0.8337], ["O", 0.1189, 0.2005, 0.4124], ["Ga", 0.7004, 0.528, 0.9511], ["O", 0.1379, 0.9339, 0.6303], ["O", 0.965, 0.7414, 0.0631], ["Mg", 0.5965, 0.4656, 0.2257], ["O", 0.08, 0.978, 0.9807], ["O", 0.8952, 0.9961, 0.6756], ["Mg", 0.873, 0.4467, 0.3544], ["Mg", 0.095, 0.5389, 0.5836], ["Mg", 0.1396, 0.3315, 0.0155], ["Mg", 0.8229, 0.2494, 0.6556], ["Mg", 0.8127, 0.996, 0.8161], ["O", 0.3494, 0.191, 0.2604], ["Mg", 0.1753, 0.7695, 0.5279], ["O", 0.2572, 0.7498, 0.6947], ["Ga", 0.1874, 0.9922, 0.1029], ["O", 0.5217, 0.512, 0.4591], ["O", 0.0934, 0.1277, 0.773], ["Mg", 0.4336, 0.3248, 0.3316], ["Ga", 0.212, 0.2901, 0.5055], ["O", 0.7756, 0.6581, 0.6576], ["O", 0.0287, 0.7031, 0.6066], ["O", 0.3779, 0.5133, 0.888], ["Mg", 0.187, 0.8865, 0.3111], ["O", 0.98, 0.7906, 0.8137], ["Mg", 0.5629, 0.9708, 0.7109]]}, "run_times": ["r²SCAN and HSE06 on the channel in our DFT code, 2 runs (3 to 12 atoms): 24 to 45 s each on 16 vCPUs (AMD EPYC, Intel Xeon).", "melt, quench and vibrations of the glass with PET-MAD, 6 runs (132 atoms): 2,598 to 3,046 s each on 4 vCPUs (AMD EPYC).", "r²SCAN relaxation of the glass in our DFT code, 6 runs (132 atoms): 172 to 951 s each on 16 vCPUs (AMD EPYC, Intel Xeon).", "levels of the glass in our DFT code, once with HSE06 and twice with dielectric-dependent PBE0, 6 runs (132 atoms): 370 to 1,791 s each on 16 vCPUs (AMD EPYC, Intel Xeon).", "melt and quench of the film with PET-MAD, 16 runs (166 atoms): 1,949 to 3,165 s each on 4 vCPUs (AMD EPYC).", "relaxation of the sheet on the film with PET-MAD and D3, 16 runs (202 atoms): 520 to 749 s each on 4 vCPUs (AMD EPYC).", "r²SCAN+rVV10 relaxation of the stack in our DFT code, 16 runs (202 atoms): 81 to 193 s each on 16 vCPUs (AMD EPYC, Intel Xeon)."]}